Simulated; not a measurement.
{"formula": "NaAl11O17", "space_group": "R3m", "property": "relaxed structure and formation energy", "method": {"name": "r²SCAN", "program": "dft", "known_error": "On oxides and halides in our tests, it missed measured formation enthalpies by 0.07 eV per atom and volumes by 1% on average. Its competing phases and elements may have used any of our builds. Put on one zero, their energies agreed within 0.13 meV per atom in nine of ten, but about one magnetic run in fifty ended in another state."}, "notes": ["A learned potential took the relaxation's first steps, and DFT finished it. No distortion of lower symmetry was looked for, except any that an order of spins or orbitals brings, so the crystal may be unstable against one.", "The hull is built from a list of measured and predicted phases of these elements, in the same method. Most of those were relaxed by a learned potential and then loosely by DFT, which in a few left the potential's cell as it was.", "A label such as Al1 counts that element's sites, in the structure's order.", "The formation energy is relative to bcc Na, fcc Al and O₂ molecules.", "The relaxed crystal is itself among the listed phases, one from the Materials Project.", "The gap in r²SCAN is typically 20 to 30% too narrow, by our tests."], "values": {"formation_energy_eV_per_atom": -3.223, "energy_above_hull_meV_per_atom": 17, "cohesive_energy_eV_per_atom": 6.29, "band_gap_eV": 5.34, "gap_is_direct": false, "least_direct_gap_eV": 5.37, "density_g_per_cm3": 3.21, "volume_Å3_per_atom": 10.56, "magnetic_order": "none", "dimensions_of_bonding": 3, "is_polar": true, "nearest_neighbours_Å": {"Al–O": 1.68, "Na–O": 2.6}, "neighbours": {"Na": "4 O (3 at 2.60 and 1 at 2.69 Å) [NaO₄, with angles of 64 and 143°]", "Al1 and Al4": "4 O at 1.80 to 1.83 Å [AlO₄ tetrahedron]", "Al2 and Al3": "4 O at 1.68 to 1.78 Å [AlO₄ tetrahedron, angles 105 to 113°]", "Al5": "6 O (3 at 1.88 and 3 at 1.90 Å) [AlO₆ octahedron]", "Al6 and Al7": "6 O at 1.80 to 2.04 Å [AlO₆ octahedron, uneven bonds, angles 80 to 101°]", "O1, O3, O6 and O9": "4 Al at 1.80 to 2.04 Å", "O2": "2 Al at 1.68 and 1.69 Å (180° apart)", "O4 and O8": "3 Al at 1.77 to 1.81 Å", "O5 and O7": "3 Al at 1.78 to 1.83 Å and 1 Na at 2.60 to 2.69 Å"}, "shortest_distances_of_other_pairs_Å": {"Al–Al": 2.77, "Na–Al": 3.37}, "lowest_mixture_of_other_formulas": [{"formula": "Al2O3", "space_group": "R-3c", "share_of_atoms": 0.862, "formation_energy_eV_per_atom": -3.308, "structure_is_from": "the Materials Project"}, {"formula": "NaAlO2", "space_group": "Pna2_1", "share_of_atoms": 0.138, "formation_energy_eV_per_atom": -2.814, "structure_is_from": "the Materials Project"}], "energy_above_that_mixture_meV_per_atom": 17}, "measured": ["Measured on NaAl11O17 (β-alumina, P63/mmc): band gap 6.0 eV.", "Measured on NaAl11O17 (β-alumina, P63/mmc): density 3.24 g/cm³ (composition Na2O·(8-11)Al2O3).", "Measured on NaAl11O17 (β-Al2O3, hexagonal, P63/mmc): density 3.31 g/cm³ (293 K).", "Measured on Na2Al22O34 (beta-alumina, P63/mmc): density 3.24 g/cm³ (298 K).", "Measured on NaAl11O17 (P63/mmc): volume 10.53 Å³/atom (diffraction)."], "structure": {"cell": {"a": 5.597, "c": 33.875}, "sites": [["Na", "3a", 0, 0, -0.0001], ["Al", "3a", 0, 0, 0.1754], ["Al", "3a", 0, 0, 0.2746], ["Al", "3a", 0, 0, 0.3743], ["Al", "3a", 0, 0, 0.475], ["Al", "3a", 0, 0, 0.8249], ["Al", "9b", 0.1653, 0.8347, 0.5627], ["Al", "9b", 0.1672, 0.8328, 0.754], ["O", "3a", 0, 0, 0.1215], ["O", "3a", 0, 0, 0.3246], ["O", "3a", 0, 0, 0.528], ["O", "3a", 0, 0, 0.7306], ["O", "3a", 0, 0, 0.9203], ["O", "9b", 0.156, 0.844, 0.8579], ["O", "9b", 0.1629, 0.8371, 0.0607], ["O", "9b", 0.1677, 0.8323, 0.2541], ["O", "9b", 0.1761, 0.8239, 0.458]], "relaxed_in": "r²SCAN", "before_relaxation": {"source": "a calculated one from the Materials Project", "space_group": "R3m", "cell": {"a": 5.592, "c": 33.824}, "sites": [["Na", "3a", 0, 0, 0], ["Al", "3a", 0, 0, 0.1755], ["Al", "3a", 0, 0, 0.2747], ["Al", "3a", 0, 0, 0.3743], ["Al", "3a", 0, 0, 0.4749], ["Al", "3a", 0, 0, 0.8249], ["Al", "9b", 0.1653, 0.8347, 0.5628], ["Al", "9b", 0.1672, 0.8328, 0.754], ["O", "3a", 0, 0, 0.1215], ["O", "3a", 0, 0, 0.3246], ["O", "3a", 0, 0, 0.528], ["O", "3a", 0, 0, 0.7305], ["O", "3a", 0, 0, 0.9205], ["O", "9b", 0.1559, 0.8441, 0.8579], ["O", "9b", 0.1629, 0.8371, 0.0607], ["O", "9b", 0.1676, 0.8324, 0.2541], ["O", "9b", 0.1762, 0.8238, 0.458]]}}, "notes_on_the_results": {"notes": ["Through its 4 O, Na shares edges with 3 Al, and corners with 6 Al. Through its 4 to 6 O, each Al shares edges with 0 to 1 Na and 0 to 6 Al, and corners with 0 to 3 Na and 5 to 12 Al (Al–O–Al 121 to 180°).", "Another structure of this formula, one from the Materials Project in space group P6_3/mmc, lies 3 meV per atom below the crystal, which counts as a tie, and has nearly the same volume.", "No moments survive from a start with parallel spins.", "The band gap is indirect, from the zone-boundary point k = (0, 0, 1.5) to Γ. At their nearest, the two edges' k-points lie 0.28 Å⁻¹ apart. The least direct gap lies at Γ. Here k is in the reciprocal axes of the conventional cell."]}, "run_times": {"relaxation_and_ground_state": ["The learned potential PET-MAD, first guess at the structure, which DFT may not use (29 atoms): 18 s on 4 vCPUs (AMD EPYC).", "r²SCAN single point (29 atoms, 32 k-points, spin-polarised): 21 s on 4 vCPUs (Intel Xeon).", "r²SCAN single point (29 atoms, 196 k-points): 21 s on 16 vCPUs (Intel Xeon).", "r²SCAN relaxation (29 atoms, 32 k-points, 6 steps): 19 s on 16 vCPUs (Intel Xeon).", "r²SCAN single point with band energies (29 atoms, 32 k-points, bands at 46 k-points): 8 s on 16 vCPUs (AMD EPYC).", "r²SCAN single point with band energies (29 atoms, 32 k-points, bands at 6 k-points): 18 s on 4 vCPUs (Intel Xeon).", "Together these used 17 vCPU-minutes."]}}